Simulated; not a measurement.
{"formula": "Cs2CeAcSe4", "space_group": "P2/m", "property": "band gap", "method": {"name": "HSE06, without phonons or spin–orbit coupling", "program": "dft", "known_error": "We have no test on such magnets, and in our tests on 44 magnetic insulators of 3d metals HSE06 missed the measured gap by 0.7 eV on average."}, "notes": ["Whether the gap is direct is judged in the zone of the magnetic cell, which is twice as large as the crystal's primitive cell and folds its bands.", "Spin–orbit coupling, which is left out, splits a partly filled f shell, and may change this gap markedly.", "The remaining notes are on the crystal's structure and ground state.", "r²SCAN leaves the 4f electron of trivalent Ce at the Fermi level, which can make an insulator a metal. A partly filled 4f shell has several states in r²SCAN, and a calculation can end in one that is up to 0.1 eV per atom above the lowest.", "r²SCAN+rVV10 can choose the wrong magnetic order, or give one to a crystal that really has none."], "caution": "The crystal's structure or ground state is in some doubt; see the notes after the results.", "values": {"band_gap_eV": 3.04, "gap_type": "direct", "least_direct_gap_eV": 3.04, "band_gap_with_spin_orbit_eV": null}, "structure": {"cell": {"a": 7.801, "b": 4.504, "c": 8.728, "beta": 107.32}, "sites": [["Cs", "1a", 0, 0, 0], ["Cs", "1e", 0.5, 0.5, 0], ["Ce", "1f", 0, 0.5, 0.5], ["Ac", "1g", 0.5, 0, 0.5], ["Se", "2m", 0.2222, 0, 0.6928], ["Se", "2n", 0.2584, 0.5, 0.3027]], "relaxed_in": "r²SCAN+rVV10", "starting_structure": "a calculated one from the Alexandria database"}, "ground_state": {"method": "r²SCAN+rVV10", "program": "dft", "energy_above_hull_meV_per_atom": 6, "band_gap_eV": 1.08, "band_gap_with_spin_orbit_eV": 1.01, "magnetic_order": "antiferromagnetic", "kind_of_order_is_decided_in_this_method": false}, "notes_on_the_results": {"notes": ["HSE06 with spin–orbit coupling isn't set up here for magnets. The change that the coupling makes in r²SCAN+rVV10 would leave a gap of 2.98 eV, but what it does to this partly filled shell there needn't hold in HSE06.", "The remaining notes are on the crystal's structure and ground state.", "The magnetic order is undecided, since the lowest states are too close to rank with confidence.", "The gap depends on the order: in r²SCAN+rVV10 and on the same k-points, another state, with a net moment of 1.0 μB per formula unit, has a gap that is 0.08 eV narrower."]}, "run_times": {"this_property": ["HSE06 single point with band energies (16 atoms, 9 k-points, bands at 3 k-points, spin-polarised): 6.3 min on 32 vCPUs (Intel Xeon)."]}}